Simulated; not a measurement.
{"formula": "HfRhPt2", "space_group": "P4/mmm", "property": "orbital make-up of the electronic states", "method": {"name": "r²SCAN, with Löwdin's projections of the states", "program": "our DFT code", "known_error": "In our tests on 61 crystals, our DFT code and VASP agreed within 0.05 eV on a centre and 1 point on a share nine times in ten, but another choice of orbitals often changes a share by 10 to 60% of itself, and typically moves a centre by 0.1 eV, or by 0.3 for an early metal's d and 0.7 for a metal's p."}, "notes": ["Our DFT code projects the states on free atoms' orbitals, made orthogonal by Löwdin's method, and our own script averages over energy, so counts and shares are approximate.", "A shell's centre is the mean energy of the middle 80% of its filled states, over all its element's atoms, and its marks are the means around their 10% and 90% points. Its count includes its share of the bonds, so a formally empty shell has one too.", "Energies are from the Fermi level, and states are counted down to −12 eV, or −17 for Hf 5d. A shell may have gaps between its marks, so its centre is a mean and needn't be a level. Weight in a distant band can pull a mark far out, and the centre too.", "Densities of states are of both spins, and are converged to about 5%, except beside narrow peaks and in dips. Those at the Fermi level are averaged over about 0.1 eV, so beside a steep edge they take in its tail.", "The rest of the states lies in shells that aren't named, such as most elements' outer s, or in no orbital, as between the atoms. Most metals' empty p shells aren't projected on, so their neighbours' counts and shares take in part of that weight.", "These states are calculated without spin–orbit coupling, which would split Hf 5d and Pt 5d."], "structure": {"cell": {"a": 3.939, "c": 4.035}, "sites": [["Hf", "1a", 0, 0, 0], ["Rh", "1c", 0.5, 0.5, 0], ["Pt", "2e", 0, 0.5, 0.5]], "relaxed_in": "r²SCAN", "starting_structure": "a calculated one from the Alexandria database"}, "values": {"filled_shells": {"Hf 5d": {"electrons_per_atom": 2.9, "centre_eV": -3.53, "lower_mark_eV": -6.1, "upper_mark_eV": -1.0}, "Rh 4d": {"electrons_per_atom": 8.3, "centre_eV": -2.54, "lower_mark_eV": -5.3, "upper_mark_eV": -0.8}, "Pt 5d": {"electrons_per_atom": 8.9, "centre_eV": -3.79, "lower_mark_eV": -5.8, "upper_mark_eV": -1.4}}, "states_at_the_fermi_level_per_eV_per_atom": 0.72, "mean_states_per_eV_per_atom_in_ranges_from_the_fermi_level": {"−1.5 to 0 eV": 0.84, "−0.3 to 0 eV": 0.67, "0 to 0.3 eV": 0.54, "0 to 1.5 eV": 0.18}, "shares_at_the_fermi_level_percent": {"Pt 5d": 50, "Rh 4d": 40, "Hf 5d": 4, "the rest": 6}, "states_at_the_fermi_level_per_eV_per_atom_of_its_element": {"Hf 5d": 0.12, "Rh 4d": 1.16, "Pt 5d": 0.71}}, "ground_state": {"method": "r²SCAN", "program": "our DFT code", "energy_above_hull_meV_per_atom": 0, "magnetic_order": "none"}, "notes_on_the_results": {"notes": ["Within 1.5 eV of the Fermi level the density of states, per eV and atom and averaged over about 0.1 eV, is highest (1.22) at the lower end of that range. Within 1.5 eV of the Fermi level it is lowest (0.033) at +0.90 eV."]}, "run_times": {"this_property": ["Our DFT code, r²SCAN single point with density of states (4 atoms, 9×9×9 k-mesh, 4,624-point k-mesh for the density of states): 31 s on 4 vCPUs (Intel Xeon)."]}}